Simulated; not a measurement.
{"what": "Modifying a surface, as before an etch: OH replaced by F, on Si(111), with one OH on each top Si atom", "coverage": "3 exchanges in the cell, which is 2.6 per nm², or 1/3 for each (1×1) cell of the unreconstructed face", "series": "The coverage changes, through 1, 3, 6 and 9 in the cell.", "method": "Plane-wave PAW DFT in our DFT code, with a smooth cutoff centred on 570 eV, a Γ-centred 3×3 mesh, a dipole correction, and Gaussian smearing of 0.02 eV, extrapolated to zero. Slabs and gases were relaxed in r²SCAN+rVV10. RPBE, rev-vdW-DF2 and HSE06 are single points on the r²SCAN+rVV10 structures and lattice, and of those only rev-vdW-DF2 has dispersion. The cell keeps the untreated lattice, so a modified layer can be strained. Energies have no zero-point, thermal or spin–orbit terms, and none is a barrier. Each slab's energy had a search for lower electronic states, spin-polarised ones included (a lighter one in HSE06). Each gas is the lowest of a few shapes, in each functional's own lowest spin, which needn't be the measured ground state.", "starting_surface": "H₁₈O₉Si₅₄, over 115.2 Å². The slab was cut from the bulk crystal, with 3 bilayers and an H-capped back. The lowest bilayer and its H are held. The best arrangements from annealing with the learned potential PET-MAD-S were at most 0.01 eV lower in DFT. The full, ordered layer is an idealised ending.", "search": "Basin hopping with short anneals, on the learned potentials PET-MAD-XS and PET-MAD-S (1.6), which have no spin, tried 5,365 structures, with the added atoms on the surface, in its bonds and beneath it. The lowest structures with other added elements were also tried here, first on a learned potential. The surface's own atoms could move, but none was added or lost beyond the exchange, which fixes only the net composition. A structure didn't count if a molecule had come off (but for a hydride that hydrogen bonds hold), if two like added atoms had bonded, if one lay among the held atoms, or if it stood over 6 Å above the starting top. Nor did one in which another OH had come apart, though that can be downhill by itself. DFT calculated 7 of them and relaxed 7, with PET-MAD-S choosing the optimiser's steps. The lowest in this cell needn't be the real surface's form, nor one that it can reach.", "known_errors": "This kind's check against measurements passed for structures, and missed for energies and levels. In r²SCAN+rVV10, 25 bond lengths of adatoms on metals, Si and Ge were off by a mean 1.3% (0.03 Å), and the commonest site was right in all 30 layers, though for I on Ni(100) the lowest structure was a rebuilt one, and not the measured overlayer. It overbound H, O, Cl and I on metals by a mean 12% of the bond to the free atom (0.41 eV in 14 cases, against a mark of 8%), and by 28% in the four with a halogen. On those 14, rev-vdW-DF2 erred by 12% and RPBE by 5%. They take the lowest calculated coverage, which can be below the measured one. In r²SCAN+rVV10, eight changes of a work function, ionisation energy or electron affinity were off by a mean 38% (0.51 eV, against a mark of 25%), and 11 of 12 measured signs were right. The largest error was 87% (2.6 eV), for O on diamond, where the search found a rebuilt layer that the real surface needn't have. No binding energy was checked on a semiconductor. Against nine measured enthalpies of reactions among main-group gases, the bare electronic energies were off by a mean 2% (0.16 eV) in r²SCAN+rVV10, 8% in RPBE, 5% in rev-vdW-DF2 and 2% in HSE06. Against four of tungsten's fluorides, which also lack spin–orbit coupling, r²SCAN+rVV10 overbound by a mean 7% (0.9 eV). Removal energies haven't been checked against measurements, and aren't etch rates. They can jump by several eV between coverages, with how well the hole heals. Of about 1,600 whose remaining atoms another calculation also reached, a fifth were over 10% lower with the rest in its lowest known form. RPBE's removal energies can be far below the others'. In one test each on Si, TiN and HfO₂, relaxing the slabs in RPBE at its own volume raised them by 1, 5 and 19% (up to 0.65 eV), which closed under a fifth of that difference. A second search, twice as hard and from another seed, ended over 0.05 eV a cell above or below the first in 3 of 78 plain overlayers, and in 33 of 76 rebuilt layers. Those 33 differed by a median 3% of the mean reaction energy (0.04 eV), and four by over 10%. On the same structures and one k-point, VASP differed from our DFT code by a mean 0.7% in both 173 reaction energies (0.01 eV) and 100 removal energies (0.03 eV).", "lowest_structure_in_r²SCAN+rVV10": "The added atoms lie on the surface, and break none of its back bonds.", "reaction_energies_eV (negative is downhill)": [{"reaction": "OH(surface) + HF(g) → F(surface) + H₂O(g)", "mean_from_the_starting_surface": {"r²SCAN+rVV10": -0.33, "RPBE": -0.38, "rev-vdW-DF2": -0.3, "HSE06": -0.34}, "methods_on_its_sign": "they agree", "mean_from_1_to_3_in_the_cell": {"r²SCAN+rVV10": -0.33, "RPBE": -0.38, "rev-vdW-DF2": -0.3, "HSE06": -0.35}}, {"reaction": "OH(surface) + 1/2 F₂(g) → F(surface) + 1/2 O₂(g) + 1/2 H₂(g)", "mean_from_the_starting_surface": {"r²SCAN+rVV10": -0.66, "RPBE": -0.72, "rev-vdW-DF2": -0.59, "HSE06": -0.63}, "methods_on_its_sign": "they agree"}], "taking_off_an_atom": {"about": "The energy to take one atom of the surface into the gas, alone or with ligands from within 5 Å. PET-MAD-S ranked up to 12 unlike atoms that have enough within that reach, mostly with only their own and the nearest others, and DFT relaxed what the easiest of those left behind. That had no further search, so each value is an upper bound on its reaction's energy in this cell. A lone atom was taken from a modified site. Bonds and moves are net changes, since a like atom can drop into the hole. Only these products were tried.", "from_the_starting_surface": [{"leaves_as": "Si(g)", "its_unpaired_electrons_in_r²SCAN+rVV10": 2, "energy_eV": {"r²SCAN+rVV10": 7.1, "RPBE": 6.37, "rev-vdW-DF2": 6.67, "HSE06": 7.08}, "methods_on_the_sign": "they agree", "bonds_cut": {"Si–Si": 3, "Si–O": 1}, "net_bonds_gained_by_the_rest": {"Si–O": 1}, "atoms_tried": 2, "largest_move_of_the_rest_Å": 2.21}]}, "the_modified_layer": {"about": "All in r²SCAN+rVV10, as means over each group. For the surface's own atoms, two numbers are the values before and after the modification. Bonds are judged by distance. A back bond joins two of the starting surface's atoms, other than H and terminal groups, and counts as broken once it's 25% longer or another atom has gone into it. ICOHP (more negative for a stronger covalent bond, and not a bond energy) and the bond order ICOBI come from our DFT code's own, still provisional projection, and compare only between bonds of the same elements. Bader's charges are left out where their basins are in doubt. Löwdin's depend on the projection, and show only trends.", "added_atoms": [{"atoms": "3 F, bonded to 1 Si", "height_over_those_Å": 1.62, "Bader_charge_e": -0.88, "Löwdin_charge_e": -0.48, "F–Si": {"length_Å": 1.617, "ICOHP_eV": -7.89, "ICOBI": 0.64}}], "lowest_and_highest_added_atom_over_the_starting_top_Å": [-0.56, -0.56], "mean_distance_to_the_nearest_like_added_atom_Å": {"F": 3.84}, "the_surface's_atoms": [{"atoms": "3 Si, bonded to 1 F of the added atoms", "rise_Å": -0.03, "Bader_charge_e": [0.87, 0.79], "change_of_Löwdin_charge_e": 0.08, "back_bonds_an_atom": {"before": 3.0, "kept": 3.0}, "kept_back_bonds": {"to": "Si", "length_Å": [2.351, 2.346], "ICOHP_eV": [-5.62, -5.7], "ICOBI": [0.891, 0.9]}}], "broken_back_bonds_in_the_cell": 0}, "levels_eV": {"about": "The edges are the highest filled and lowest empty levels on the mesh, from the vacuum over the top face. The whole slab's are often states of its untreated back, so the upper half's take only levels with a third or more of their weight above about the starting slab's middle, and can jump by 1 eV or more as a level crosses that share. They are a thin slab's, which may be surface states, and aren't the bulk's ionisation energy or electron affinity.", "edges": {"r²SCAN+rVV10": {"before": {"whole_slab": [-4.36, -3.26], "upper_half": [-4.36, -3.26]}, "after": {"whole_slab": [-4.98, -3.87], "upper_half": [-4.98, -3.87]}}, "HSE06": {"before": {"whole_slab": [-4.7, -3.17], "upper_half": [-4.7, -3.17]}, "after": {"whole_slab": [-5.34, -3.79], "upper_half": [-5.34, -3.79]}}}, "rise_of_the_vacuum_level_over_the_held_atoms'_potential": {"r²SCAN+rVV10": 0.61, "RPBE": 0.58, "rev-vdW-DF2": 0.58, "HSE06": 0.62}}, "other_structures": {"others_that_r²SCAN+rVV10_relaxed_to_within_0.01_to_0.2_eV_a_cell": 5, "some_with_other_sites_or_bonds (which needn't be the next lowest)": [{"r²SCAN+rVV10_energy_above_this_one_eV_a_cell": 1.04, "added_atoms": "3 F bonded to 1 Si. Broken bonds of the surface's own: 1. New ones: 1."}]}, "structure": {"about": "Relaxed in r²SCAN+rVV10, in Cartesian Å, and without its 45 deepest atoms.", "cell": [[11.531, 0.0, 0.0], [-5.766, 9.986, 0.0], [0.0, 0.0, 30.0]], "added": ["F 7.74 4.40 12.12", "F 5.81 1.07 12.12", "F -1.87 7.71 12.12"], "others": ["H 0.00 5.07 12.70", "H 3.86 5.14 12.70", "H 2.03 8.41 12.70", "H 9.73 1.74 12.70", "H 5.82 8.50 12.70", "H 2.03 1.83 12.70", "O 5.71 7.67 12.22", "O 3.78 4.32 12.22", "O 1.88 1.01 12.22", "O 1.94 7.59 12.20", "O 9.63 0.93 12.19", "O -0.01 4.25 12.19", "Si 5.76 7.76 10.56", "Si 3.83 4.42 10.56", "Si 1.92 1.10 10.56", "Si 1.93 7.73 10.54", "Si 0.00 4.40 10.54", "Si 9.62 1.08 10.54", "Si 7.69 4.43 10.51", "Si 5.77 1.10 10.51", "Si -1.91 7.75 10.51", "Si 5.76 5.54 9.79", "Si -3.85 8.87 9.79", "Si 3.84 2.21 9.78", "Si 7.70 2.20 9.76", "Si 0.02 8.86 9.76", "Si 1.92 5.53 9.76", "Si -1.91 5.53 9.76", "Si 0.00 2.20 9.75", "Si 3.85 8.86 9.75"]}, "run_times": ["r²SCAN+rVV10 relaxation of the starting surface in our DFT code, with other functionals' single points (81 atoms): 417 s on 16 vCPUs (AMD EPYC).", "r²SCAN+rVV10 relaxations of a gas in our DFT code, with other functionals' single points, 8 runs (1 to 3 atoms): 29 to 1,851 s each on 8 vCPUs (AMD EPYC).", "relaxations with the treatment undone, on the learned potential PET-MAD-S (1.6): 535 s on 16 vCPUs (AMD EPYC).", "r²SCAN+rVV10 relaxations of the surfaces that products leave behind, in our DFT code, with other functionals' single points, 2 runs (76 to 80 atoms): 2,016 to 3,496 s each on 16 vCPUs (AMD EPYC).", "HSE06 single points in our DFT code, from r²SCAN+rVV10's states, 2 runs (76 to 80 atoms): 52 to 75 s each on one H100.", "basin hopping on the learned potentials PET-MAD-XS and PET-MAD-S (1.6), 2 runs (78 atoms): 978 to 1,057 s each on 16 vCPUs (AMD EPYC, Intel Xeon).", "r²SCAN+rVV10 relaxations of a coverage's candidates in our DFT code, with other functionals' single points (78 atoms): 1,146 s on 16 vCPUs (AMD EPYC).", "relaxations with a learned potential, and not DFT (78 atoms): 1 s on one shared H100."]}